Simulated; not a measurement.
{"formula": "CrCu7", "space_group": "Fm-3m", "property": "relaxed structure and formation energy", "method": {"name": "r²SCAN", "program": "dft", "known_error": "On magnetic metals in our tests, it missed measured formation enthalpies by 0.08 eV per atom and volumes by 2% on average. Its competing phases and elements may have used any of our builds. Put on one zero, their energies agreed within 0.13 meV per atom in nine of ten, but about one magnetic run in fifty ended in another state."}, "notes": ["A learned potential took the relaxation's first steps, and DFT finished it. No distortion of lower symmetry was looked for, except any that an order of spins or orbitals brings, so the crystal may be unstable against one.", "The hull is built from a list of measured and predicted phases of these elements, in the same method. Most of those were relaxed by a learned potential and then loosely by DFT, which in a few left the potential's cell as it was.", "In our tests the cohesive energies of 22 transition metals missed by 0.4 eV per atom on average, and a compound carries its elements' errors in proportion.", "The states at the Fermi level are averaged over about 0.1 eV.", "A label such as Cu1 counts that element's sites, in the structure's order.", "The formation energy is relative to antiferromagnetic bcc Cr and fcc Cu.", "Our list of phases has no other structure of this formula, so none was compared.", "r²SCAN puts the magnetic metals Cr, Fe and Co too low in energy beside many of their compounds, so one that has been made can seem unstable, most of all where that element is among its competing phases. In our tests, the formation energies of CoSb, Co₂P, Zr₂Co, HfCo₂, FeGe, FeSi and Cr₃Si lay about 0.1 to 0.2 eV per atom above measured ones, but those of Pt's alloys with Cr or Fe (CrPt₃, FePt, FePt₃ and Fe₃Pt) lay about as far below.", "r²SCAN can give a metal moments that are too large, or that the real one lacks, and can choose the wrong order."], "structure": {"cell": {"a": 7.26}, "sites": [["Cr", "4a", 0, 0, 0], ["Cu", "4b", 0.5, 0.5, 0.5], ["Cu", "24d", 0, 0.25, 0.25]], "relaxed_in": "r²SCAN", "before_relaxation": {"source": "a calculated one from the Alexandria database", "space_group": "Fm-3m", "cell": {"a": 7.342}, "sites": [["Cr", "4a", 0, 0, 0], ["Cu", "4b", 0.5, 0.5, 0.5], ["Cu", "24d", 0, 0.25, 0.25]]}}, "values": {"formation_energy_eV_per_atom": 0.088, "energy_above_hull_meV_per_atom": 88, "cohesive_energy_eV_per_atom": 3.76, "band_gap_eV": 0.0, "states_at_fermi_level_per_eV_per_atom": 0.33, "unenhanced_sommerfeld_coefficient_mJ_per_K2_per_mol_of_atoms": 0.79, "density_g_per_cm3": 8.63, "volume_Å3_per_atom": 11.96, "magnetic_order": "ferromagnetic", "kind_of_order_is_decided_in_this_method": true, "net_moment_μB_per_formula_unit": 4.24, "dimensions_of_bonding": 3, "is_polar": false, "nearest_neighbours_Å": {"Cr–Cu": 2.57, "Cu–Cu": 2.57}, "neighbours": {"Cr": "12 Cu at 2.57 Å [cuboctahedron]", "Cu1": "12 Cu at 2.57 Å [cuboctahedron]", "Cu2": "2 Cr at 2.57 Å and 10 Cu at 2.57 Å [cuboctahedron]"}, "lowest_mixture_of_other_formulas": [{"formula": "Cu", "share_of_atoms": 0.875}, {"formula": "Cr", "share_of_atoms": 0.125}], "energy_above_that_mixture_meV_per_atom": 88}, "run_times": {"relaxation_and_ground_state": ["The learned potential PET-OMat, first guess at the structure, which DFT may not use (8 atoms): 9 s on 4 vCPUs (AMD EPYC).", "r²SCAN single point, 4 runs (spin-polarised): from 6 s (8 atoms, 5×5×5 k-mesh) to 41 s (16 atoms, 256 k-points, light settings) on 4 vCPUs (Intel Xeon), summing to 79 s.", "r²SCAN single point, 4 runs (spin-polarised): from 14 s (16 atoms, 256 k-points, light settings) to 53 s (32 atoms, 128 k-points, light settings) on 16 vCPUs (Intel Xeon), summing to 2.3 min.", "r²SCAN relaxation (8 atoms, 432 k-points, spin-polarised, 5 steps): 14 s on 4 vCPUs (Intel Xeon).", "r²SCAN relaxation (16 atoms, 242 k-points, spin-polarised, 5 steps): 33 s on 16 vCPUs (Intel Xeon).", "r²SCAN single point with band energies (8 atoms, 1,024 k-points, bands at 96 k-points, spin-polarised): 13 s on 16 vCPUs (Intel Xeon).", "Together these used 56 vCPU-minutes."]}}